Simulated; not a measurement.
{"formula": "Sc6RhTe2", "space_group": "P-62m", "property": "surface energy and work function", "of": {"face": "(0 0 0 1)", "terminations": ["Sc3Te2, with Sc3Rh at 1.90 Å beneath it as cut", "Sc3Rh, with Sc3Te2 at 1.90 Å beneath it as cut"]}, "method": {"name": "r²SCAN on a slab", "program": "dft", "known_error": "In our r²SCAN tests on four faces of Fe and Ni, work functions were 0.25 to 1.0 eV too low, and Fe's mean surface energy matched measurement; other magnets' are untested."}, "notes": ["Those differ slightly, which adds to the error of any difference between the runs, and can by itself fail a check.", "The slab was started in the crystal's magnetic order, and no other was tried at the face.", "The surface stress is rough: in our test on one face of a metal, it went from 0.8 to 1.9 N/m with the mesh and the thickness.", "The cut breaks 17.2 Sc–Sc (3.26 to 3.43 Å), 11.5 Sc–Te (3.06 Å) and 5.7 Sc–Rh (2.67 Å) bonds per nm², for the two new faces together.", "The slab's two sides differ, so its energy and stress are their means, and any pair of numbers is in the order of the terminations.", "The slab is bare and stoichiometric. A learned potential (PET-OMat) chose its cut and starting positions, from which r²SCAN relaxed it, with its middle held. A reconstruction may have been missed, and no other thickness was tried.", "The values leave out spin–orbit coupling."], "caution": "The crystal's structure or ground state is in some doubt; see the notes after the results.", "values": {"mean_surface_energy_J_per_m2": 1.18, "work_function_eV": [3.32, 3.36], "mean_tensile_surface_stress_averaged_over_directions_N_per_m": 0.8, "outer_atoms_move_out_from_slab_middle_A": [{"Sc": -0.19, "Te": 0.11}, {"Sc": -0.09, "Rh": -0.17}]}, "structure": {"cell": {"a": 7.769, "c": 3.795}, "sites": [["Sc", "3f", 0.391, 0, 0], ["Sc", "3g", 0.7591, 0, 0.5], ["Rh", "1a", 0, 0, 0], ["Te", "2d", "1/3", "2/3", 0.5]], "relaxed_in": "r²SCAN", "starting_structure": "a measured one from the Crystallography Open Database", "slab": {"atoms": 27, "thickness_A": 11.4, "surface_cell": {"a": 7.77, "b": 7.77, "gamma": 120.0}}}, "ground_state": {"method": "r²SCAN", "program": "dft", "energy_above_hull_meV_per_atom": 0, "magnetic_order": "ferromagnetic", "kind_of_order_is_decided_in_this_method": false}, "notes_on_the_results": {"notes": ["The remaining notes are on the crystal's structure and ground state.", "The magnetic order is undecided, since the lowest states are too close to rank with confidence. DFT often gives a metal weak moments that the real one lacks, so this one's may not be real."]}, "run_times": {"this_property": ["The learned potential PET-OMat, first guess at the structure, which DFT may not use (9 atoms): 7 s on 4 vCPUs (Intel Xeon).", "The learned potential PET-OMat, screening and relaxations of candidate slabs, 3 runs (at most 96 atoms): from 39 s (1 face) to 2.3 min (9 faces) on 16 vCPUs (AMD EPYC), summing to 4.2 min.", "r²SCAN relaxation in a fixed cell, 4 runs (spin-polarised, cell with vacuum): from 63 s (27 atoms, 25 k-points, 5 steps) to 3.1 min (27 atoms, 30 k-points, 4 steps) on 16 vCPUs (AMD EPYC), summing to 9.4 min.", "r²SCAN single point, 7 runs (spin-polarised): from 34 s (9 atoms, 882 k-points) to 2.8 min (27 atoms, 75 k-points, cell with vacuum) on 16 vCPUs (AMD EPYC), summing to 11 min.", "r²SCAN single point (27 atoms, 75 k-points, spin-polarised, cell with vacuum): 9 s on one H100 GPU.", "r²SCAN single point, 2 runs (9 atoms, 1,275 k-points, spin-polarised): 35 to 46 min each on 4 vCPUs (Intel Xeon).", "Together these used 12 vCPU-hours and 9 s of an H100.", "These runs were for 4 cuts of its faces together."]}}